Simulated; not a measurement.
{"formula": "Ta3W2Fe", "space_group": "P4/mmm", "property": "altermagnetism and spin splitting", "method": {"name": "r²SCAN", "program": "dft", "known_error": "Its classing of a given order agreed with a second analysis for all 137 antiferromagnets in our tests, so it is as sure as the calculated order and structure."}, "notes": ["The values leave out spin–orbit coupling.", "The remaining notes are on the crystal's structure and ground state.", "r²SCAN puts the magnetic metals Cr, Fe and Co too low in energy beside many of their compounds, so one that has been made can seem unstable, most of all where that element is among its competing phases.", "r²SCAN can give a metal moments that are too large, or that the real one lacks, and can choose the wrong order."], "structure": {"cell": {"a": 3.191, "c": 9.474}, "sites": [["Ta", "1a", 0, 0, 0], ["Ta", "2g", 0, 0, 0.3417], ["W", "2h", 0.5, 0.5, 0.1722], ["Fe", "1d", 0.5, 0.5, 0.5]], "relaxed_in": "r²SCAN", "starting_structure": "a calculated one from the Alexandria database"}, "values": {"is_altermagnet": false, "largest_spin_moment_within_a_sphere_μB": 1.75}, "ground_state": {"method": "r²SCAN", "program": "dft", "energy_above_hull_meV_per_atom": 39, "magnetic_order": "antiferromagnetic"}, "notes_on_the_results": {"notes": ["In the calculated order, spins are parallel out to 9.03 Å, and opposed in all of the Fe–Fe pairs at 9.47 Å and in none at 9.57 Å. The real crystal's pattern can be another.", "It isn't an altermagnet, since a translation takes one spin's atoms to the other's, which makes the two spins' bands the same at every k-point. None of the orders that were searched is one."]}}